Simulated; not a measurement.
{"formula": "Ba2IrPtZn6", "space_group": "Fm-3m", "property": "Bader charges", "method": {"name": "r²SCAN, with Bader's analysis of the density", "program": "our DFT code", "known_error": "In our tests on over 100 crystals, our DFT code's and VASP's mean charges of an element differed by 0.01 e in the median, and by about 0.3 e at most, in perchlorates, where our DFT code's match a calculation with all the electrons."}, "notes": ["A Bader charge is not an oxidation state: in a salt it's usually smaller, and in an alloy it also counts how the atoms share the space.", "Our own script averages the atoms' charges, and gives any maximum of the density on a bond between two like atoms of a non-metal or metalloid to those atoms.", "Electrons between the atoms, as in an electride, count as an atom's unless the density has a maximum there.", "The values leave out spin–orbit coupling."], "values": {"mean_charges_e": {"Ba": 1.3, "Ir": -1.42, "Pt": -1.46, "Zn": 0.05}, "mean_basin_volumes_Å3": {"Ba": 28.0, "Ir": 26.8, "Pt": 27.2, "Zn": 20.4}}, "structure": {"cell": {"a": 9.758}, "sites": [["Ba", "8c", 0.25, 0.25, 0.25], ["Ir", "4a", 0, 0, 0], ["Pt", "4b", 0.5, 0.5, 0.5], ["Zn", "24e", 0.2486, 0, 0]], "relaxed_in": "r²SCAN", "starting_structure": "a calculated one from the Alexandria database"}, "ground_state": {"method": "r²SCAN", "program": "our DFT code", "energy_above_hull_meV_per_atom": 0, "magnetic_order": "none"}, "run_times": {"this_property": ["Our DFT code, r²SCAN single point with Bader charges (10 atoms, 7×7×7 k-mesh): 16 s on 4 vCPUs (AMD EPYC)."]}}